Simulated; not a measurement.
{"formula": "Sc2FeAu", "space_group": "P4/mmm", "property": "orbital make-up of the electronic states", "method": {"name": "r²SCAN, with Löwdin's projections of the states", "program": "our DFT code", "known_error": "In our tests on 61 crystals, our DFT code and VASP agreed within 0.05 eV on a centre and 1 point on a share nine times in ten, but another choice of orbitals often changes a share by 10 to 60% of itself, and typically moves a centre by 0.1 eV, or by 0.3 for an early metal's d and 0.7 for a metal's p."}, "notes": ["Our DFT code projects the states on free atoms' orbitals, made orthogonal by Löwdin's method, and our own script averages over energy, so counts and shares are approximate.", "A shell's centre is the mean energy of the middle 80% of its filled states, over all its element's atoms, and its marks are the means around their 10% and 90% points. Its count includes its share of the bonds, so a formally empty shell has one too.", "Energies are from the Fermi level, and states are counted down to −12 eV, or −17 for Sc 3d. A shell may have gaps between its marks, so its centre is a mean and needn't be a level. Weight in a distant band can pull a mark far out, and the centre too.", "Densities of states are of both spins, and are converged to about 5%, except beside narrow peaks and in dips. Those at the Fermi level are averaged over about 0.1 eV, so beside a steep edge they take in its tail.", "The rest of the states lies in shells that aren't named, such as most elements' outer s, or in no orbital, as between the atoms. Most metals' empty p shells aren't projected on, so their neighbours' counts and shares take in part of that weight.", "The d shell of Sc is wide enough to take in part of the neighbours' states, so its weight in the filled states and at the Fermi level can be too high.", "These states are calculated without spin–orbit coupling, which would split Au 5d.", "The remaining notes are on the crystal's structure and ground state.", "r²SCAN puts the magnetic metals Cr, Fe and Co too low in energy beside many of their compounds, so one that has been made can seem unstable, most of all where that element is among its competing phases.", "r²SCAN can give a metal moments that are too large, or that the real one lacks, and can choose the wrong order."], "values": {"filled_shells": {"Sc 3d": {"electrons_per_atom": 1.9, "centre_eV": -1.78, "lower_mark_eV": -5.1, "upper_mark_eV": -0.3}, "Fe 3d": {"electrons_per_atom": 6.9, "centre_eV": -1.83, "lower_mark_eV": -2.9, "upper_mark_eV": -0.3}, "Au 5d": {"electrons_per_atom": 9.6, "centre_eV": -5.3, "lower_mark_eV": -6.0, "upper_mark_eV": -4.2}}, "states_at_the_fermi_level_per_eV_per_atom": 0.91, "mean_states_per_eV_per_atom_in_ranges_from_the_fermi_level": {"−1.5 to 0 eV": 0.92, "−0.3 to 0 eV": 1.09, "0 to 0.3 eV": 0.79, "0 to 1.5 eV": 0.75}, "shares_at_the_fermi_level_percent": {"Fe 3d": 42, "Sc 3d": 33, "Au 5d": 2, "the rest": 23}, "states_at_the_fermi_level_per_eV_per_atom_of_its_element": {"Sc 3d": 0.61, "Fe 3d": 1.51, "Au 5d": 0.08}}, "structure": {"cell": {"a": 3.284, "c": 6.607}, "sites": [["Sc", "2g", 0, 0, 0.2329], ["Fe", "1c", 0.5, 0.5, 0], ["Au", "1d", 0.5, 0.5, 0.5]], "relaxed_in": "r²SCAN", "starting_structure": "a calculated one from the Alexandria database"}, "ground_state": {"method": "r²SCAN", "program": "our DFT code", "energy_above_hull_meV_per_atom": 126, "magnetic_order": "ferromagnetic"}, "notes_on_the_results": {"notes": ["Within 1.5 eV of the Fermi level the density of states, per eV and atom and averaged over about 0.1 eV, is highest (1.17) at −0.25 eV. Within 1.5 eV of the Fermi level it is lowest (0.65) at +0.40 eV."]}, "run_times": {"this_property": ["Our DFT code, r²SCAN single point with density of states (4 atoms, 726 k-points, 4,000-point k-mesh for the density of states, spin-polarised): 69 s on 4 vCPUs (AMD EPYC)."]}}